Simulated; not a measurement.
{"step": "AlH(CH3)Cl* → AlH(CH3)* + Cl*", "face": "Al₃Sc(111)", "about": "Part of a network of reactions for the thermal atomic layer deposition of Al3Sc on itself. The slab was cut from the crystal at rev-vdW-DF2's lattice (a = 4.094 Å), and is 7.3 Å thick, with its lowest 50% of atoms held and Al and Sc outermost. In rev-vdW-DF2 it had the lowest surface energy of 9 endings of 5 low-index faces that aren't polar, each in its smallest cell, at chemical potentials midway between those of the film's equilibria with its two neighbouring solids. In rev-vdW-DF2's tests of this slab with Cl, CO and an adatom, a finer k-mesh than the energies' moved an energy of adsorption by up to 0.03 eV (2.3%), a wider cell (where the site was the same) by 0.04 eV (2.8%), and more held layers by 0.11 eV (7.6%), where the percentages are of those energies' mean size.", "method": "Plane-wave PAW DFT in our DFT code. rev-vdW-DF2 made the structures and vibrations, from starts that learned potentials proposed, and r²SCAN+rVV10, optB88-vdW and RPBE are single points on those structures. optB88-vdW is close kin to rev-vdW-DF2, so their agreement shows little, and RPBE has no dispersion, so it binds large fragments too weakly. A star marks what is adsorbed. Each fragment is alone in its cell on a clean face, where a film that grows is crowded and rough. Energies are electronic, with no zero-point energy unless they say so. The slab is Al48Sc16, with its lowest 32 atoms held, in a cell of 1.16 nm² by 25 Å, with a dipole correction. Its k-mesh is 2×2 shifted for structures and 3×3 shifted for energies, which are extrapolated from a Gaussian smearing of 0.2 eV. Each energy had a search for lower electronic states. rev-vdW-DF2's also tested for a magnet, and the other methods have spin only where it found one. Wavenumbers are with the slab held still, so by the reduced mass the stretch of a bond to one of its atoms is too low, by up to about half where that atom is much the lighter. Reactants and products are each at their lowest found, and apart, from runs that aren't among those timed here. Free molecules and solids were relaxed in rev-vdW-DF2 too, in cells and meshes of their own, and each method has one cutoff for them and the slab. Atoms count as bonded within 1.22 times the sum of their covalent radii plus 0.1 Å, and hollows of different stacking aren't told apart.", "search": "The learned potential PET-MAD began 18 scans and 40 guesses with the bonds half made, and refined the lowest, which it also tried at 24 other places. Another learned potential climbed from 32 copies of the lowest tops. DFT tried 4 of the lowest paths, and a lower one may exist. Moves between sites and conformers are taken to be faster than the step. One calculator jumped between all these structures, which is the likely cause of any warning on its trajectory's energy.", "known_errors": ["Against 15 barriers of small molecules on Ru, Rh, Ir and NiAl, derived from measurements (three are those of functionals that match molecular beams, one of them RPBE), the mean absolute error was 0.41 eV (46% of the mean size) in rev-vdW-DF2, 0.50 (55%) in r²SCAN+rVV10, 0.35 (39%) in optB88-vdW and 0.16 (18%) in RPBE. On average rev-vdW-DF2 put the 7 from the gas 0.56 eV (77%) too low, the 5 splittings on the surface 0.29 eV (31%) too low and the 3 recombinations 0.28 eV (22%) too high. In rev-vdW-DF2, 29 differences between them of over 0.2 eV (0.87 on average) were 58% off, and 86% had the right sign. So rev-vdW-DF2 missed our pass mark (0.2 eV and 25%, with differences under 50% off and 85% right in sign). RPBE met it. Trends between faces are barely tested. No measured case had a halogen, a precursor or a large ligand, or was on Mo or a silicide.", "In all 26 whole reactions that were checked against tabulated enthalpies (of metal halides, carbonyls and RuO₄), all four methods put the way from the gaseous precursor to the film too far uphill, by a mean 1.6 to 1.9 eV a molecule (47% to 57% of the mean size). Their spread doesn't show this error, and how it's shared among the steps is unknown.", "A random 162 steps were searched again on PET-MAD alone, about three times as hard and from another seed. In rev-vdW-DF2 its top was over 0.1 eV lower (about 14% of a typical barrier) in 24, and that much higher in 11. Only 10 of the lower ones were converged saddles that lead to the products, and those were at most 0.5 eV lower.", "As a test of the program alone, VASP made r²SCAN+rVV10 single points on the same structures for 1099 steps of smaller fragments without spin. Its barriers differed from our DFT code's by a mean 0.004 eV (0.6% of their mean size), and by at most 0.03."], "outcome": "The top is a saddle that was converged on DFT's forces, with a negative curvature along its mode. DFT relaxations from its two sides gave the structures before and after it. Those could stop at 0.05 eV/Å, so either may be a shelf and no true minimum.", "top_above_the_reactants_eV": {"rev-vdW-DF2": 0.03, "r²SCAN+rVV10": 0.1, "optB88-vdW": 0.04, "RPBE": 0.07, "range": "0.07 eV, of values near zero (0.07 eV without RPBE)"}, "top_above_the_free_molecule_eV": {"rev-vdW-DF2": -1.68, "r²SCAN+rVV10": -1.77, "optB88-vdW": -1.68, "RPBE": -0.95, "range": "0.82 eV, 54% of their mean size (0.09 eV without RPBE)", "signs": "agree"}, "reaction_energy_eV": {"rev-vdW-DF2": -0.33, "r²SCAN+rVV10": -0.28, "optB88-vdW": -0.31, "RPBE": -0.25, "range": "0.08 eV, 27% of their mean size (0.05 eV without RPBE)", "signs": "agree"}, "rates": {"about": "By transition-state theory, at kT/h over the highest in free energy of the top and the two sides, with no tunnelling, diffusion or count of equivalent paths. Where two fragments meet, a constant is per site, and is to be multiplied by both coverages. The adsorbate's atoms vibrate harmonically on a rigid slab, with imaginary modes and those under 50 cm⁻¹ raised to that, which understates the entropy of what is loosely bound.", "°C": [200, 300, 400], "forward": {"rev-vdW-DF2_zero_point_change_to_the_top_eV": 0.0, "rev-vdW-DF2_prefactor_over_the_top_at_300_°C_per_s": "2.4e+12", "log10_rate_constant_per_s": {"rev-vdW-DF2": [12.1, 12.2, 12.2], "r²SCAN+rVV10": [11.3, 11.5, 11.7], "optB88-vdW": [12.0, 12.1, 12.1], "RPBE": [11.7, 11.8, 11.9], "range": [0.8, 0.7, 0.5], "range_without_RPBE": [0.8, 0.7, 0.5]}}, "backward": {"rev-vdW-DF2_zero_point_change_to_the_top_eV": -0.01, "rev-vdW-DF2_prefactor_over_the_top_at_300_°C_per_s": "1.5e+12", "log10_rate_constant_per_s": {"rev-vdW-DF2": [8.4, 9.0, 9.5], "r²SCAN+rVV10": [8.2, 8.9, 9.4], "optB88-vdW": [8.5, 9.2, 9.6], "RPBE": [8.8, 9.4, 9.8], "range": [0.6, 0.5, 0.4], "range_without_RPBE": [0.3, 0.3, 0.2]}}, "from_the_gas": {"about": "Of an ideal gas that is trapped at every collision, and then either leaves or takes this step, on 15 sites a nm².", "collisions_per_site_and_s_at_10_Pa": [9100.0, 8300.0, 7600.0], "log10_chance_per_collision": {"rev-vdW-DF2": [0.0, 0.0, 0.0], "r²SCAN+rVV10": [0.0, 0.0, 0.0], "optB88-vdW": [0.0, 0.0, 0.0], "RPBE": [0.0, 0.0, 0.0], "range": [0.0, 0.0, 0.0], "range_without_RPBE": [0.0, 0.0, 0.0]}}}, "in_rev-vdW-DF2": {"apart": {"AlH(CH3)Cl*": "Al to 2 Al and 1 Sc; Cl to 1 Sc; H to 1 Al", "AlH(CH3)*": "Al to 2 Al and 1 Sc; H to 1 Sc", "Cl*": "Cl to 1 Al and 1 Sc"}, "along_the_path": {"before": {"eV_against_the_top_on_the_structures_mesh": -0.04, "parting_Al1–Cl6_Å": 2.29, "bonded": "Al to 2 Al and 1 Sc; Cl to 1 Al; H to 1 Sc"}, "top": {"eV_against_the_top_on_the_structures_mesh": 0.0, "parting_Al1–Cl6_Å": 2.42, "bonded": "Al to 2 Al and 1 Sc; Cl to 1 Al; H to 1 Sc"}, "after": {"eV_against_the_top_on_the_structures_mesh": -0.2, "parting_Al1–Cl6_Å": 3.33, "bonded": "Al to 2 Al and 1 Sc; Cl to 1 Al and 1 Sc; H to 1 Sc"}}, "at_the_top": {"bonds_to_the_slab_Å": {"Al1–Al(s)": [2.67, 3.0], "Al1–Sc(s)": [2.87], "Cl6–Al(s)": [2.55], "H7–Sc(s)": [2.05]}, "own_bonds_Å": {"Al1–C2": 1.96, "C2–H3": 1.1, "C2–H4": 1.1, "C2–H5": 1.1, "Al1–Cl6": 2.42, "Al1–H7": 1.68}, "bader_charge_e": -0.68, "bader_charges_e": {"Al1": 1.64, "C2": -0.71, "H3": 0.0, "H4": 0.0, "H5": 0.01, "Cl6": -0.87, "H7": -0.75}, "work_function_eV": {"clean": 4.43, "with_it": 4.52}, "d_band_centre_of_the_bonded_atoms_when_clean_eV": 1.95, "largest_move_of_a_slab_atom_Å": 0.15, "wavenumbers_cm-1": "14i 67 72 98 106 125 158 216 232 451 626 635 662 1043 1171 1395 1399 1472 2935 3010 3018", "structure_Å": "Al1 0.00 0.00 2.16; C2 -0.92 -0.30 3.87; H3 -1.81 0.34 3.93; H4 -1.23 -1.34 3.98; H5 -0.26 -0.05 4.72; Cl6 1.83 -1.57 2.25; H7 0.59 1.55 1.89; Sc(s) 0.28 1.71 -0.13; Al(s) -1.21 -0.81 -0.08; Al(s) 1.79 -0.70 -0.14"}}, "notes": ["No barrier was sought between the gas and its adsorbed state."], "run_times": ["a search for a fragment's poses with the learned potential PET-MAD (71 atoms): 476 s on 16 vCPUs (AMD EPYC).", "a search for a step's saddles with the learned potential PET-MAD (71 atoms): 491 s on 16 vCPUs (AMD EPYC).", "rev-vdW-DF2 search for a saddle and its ends in our DFT code, with the learned potential PET-MAD choosing the steps, 2 runs (71 atoms): 268 to 698 s each on 16 vCPUs (AMD EPYC).", "rev-vdW-DF2 relaxation of a slab in our DFT code (64 atoms): 17 s on 16 vCPUs (AMD EPYC).", "rev-vdW-DF2 single point on a slab in our DFT code, with a search for lower electronic states, 3 runs (64 to 71 atoms): 14 to 215 s each on 16 vCPUs (AMD EPYC).", "r²SCAN+rVV10 single point on a slab in our DFT code, with a search for lower electronic states, 2 runs (64 to 71 atoms): 59 to 120 s each on 16 vCPUs (AMD EPYC).", "optB88-vdW single point on a slab in our DFT code, with a search for lower electronic states, 2 runs (64 to 71 atoms): 23 to 47 s each on 16 vCPUs (AMD EPYC).", "RPBE single point on a slab in our DFT code, with a search for lower electronic states, 2 runs (64 to 71 atoms): 12 to 45 s each on 16 vCPUs (AMD EPYC).", "searches for saddles and their ends with a learned potential, and not DFT (71 atoms): 15 s on one shared H100.", "rev-vdW-DF2 force constants of an adsorbate by finite differences in our DFT code, 2 runs (71 atoms): 263 to 304 s each on 16 vCPUs (AMD EPYC)."]}